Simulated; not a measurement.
{"material": "amorphous La₀.₈Mg₀.₂O₁.₄ on GaN", "family": "amorphous insulators on GaN and silicon carbide", "design": {"channel": "GaN", "host": "La", "guest": "Mg", "share": 0.2, "nitrogen": 0}, "what": "band alignment of amorphous La₀.₈Mg₀.₂O₁.₄ on GaN(0001)", "method": "The line-up is the mean of 10 stacks in r²SCAN, and the insulator's edges are the median of 6 vibrating cells in dielectric-dependent PBE0. All were quenched with the learned potential PET-MAD. The channel's edges are HSE06's, with spin–orbit coupling. The code is our DFT code, but for the channel's lattice and spin–orbit shift and the permittivity, which are VASP's. The interfaces are abrupt, with no interlayer. A stack has a gap if r²SCAN gives it over 0.3 eV at its one k-point. The others are averaged in, and the barriers are unsound if they are the majority. The optical permittivity is from r²SCAN in VASP.", "check_against_measurements": {"summary": "Barriers for holes were compared with 18 photoemission values from three groups, mostly of simple oxides on GaN. A change of insulator within one group's values was 0.63 eV off, against 1.03 eV for predicting no change, but among the metal oxides alone it was hardly better than predicting no change. Barriers for electrons failed the same check (1.6 eV off, no better than no change), and oxynitrides, the interface's own dipole and the other properties are unchecked.", "properties": {"barrier for holes": {"bar": "missed, with an error in a change of 0.63 eV, where 0.5 was allowed and predicting no change gives 1.03", "least_change_taken_as_resolved": "0.65 eV"}}, "failed": {"barrier for electrons": "an error in a change of 1.63 eV, against a bar of 0.50 and 1.60 for predicting no change"}}, "known_limit": "Against 12 measured cases on GaN and SiC, ten of this method's conduction edges were within about 0.8 eV, as often high as low. MgO's was about 3 eV too low, and that of an oxide of Al and Ti 1.5 eV too high. So a change in the barrier for electrons between insulators was no better than predicting none.", "caveats": ["By our own rule, a cell is partly crystallised if its cations' strongest Bragg peak is over half a perfect crystal's. Glassy ones have 0.15 to 0.4 of it, and some lie between.", "The hybrid's gaps of these glasses can miss those of real films by about 2 eV either way. Silica's is 9.9 eV against a measured 8.9 (Afanas'ev and Stesmans, 2000), and MgO's barriers on GaN are 2.3 eV for holes and 0.1 for electrons, against a measured 1.2 and 2.8 (Supardan and colleagues, 2019)."], "against_photoemission": "This very pair wasn't compared. In the check's La₂O₃ on GaN, the barrier for holes is 0.97 eV below one group's measured value. This design may miss by another amount.", "percent_of_stacks_with_a_gap": 100.0, "channel_gap_ev": 3.154, "values": {"electron_barrier_ev": 1.692, "hole_barrier_ev": 0.346, "insulator_gap_ev": 5.192, "density_g_cm3": 5.582, "optical_permittivity": 3.969}, "standard_errors_of_sampling": {"electron_barrier_ev": 0.103, "hole_barrier_ev": 0.1, "insulator_gap_ev": 0.051, "density_g_cm3": 0.07, "optical_permittivity": 0.057}, "partly_crystallised_but_counted_with_the_rest": {"stacks": "1 of 10", "cells_of_the_glass": "0 of 6"}, "definitions": "The barrier for holes is the channel's valence edge less the insulator's, and that for electrons is the insulator's conduction edge less the channel's. By our own rule, the glass's valence edge passes over one filled level for every 20 anions, which in oxides usually puts it 0.2 to 0.7 eV under the highest, and with nitrogen can put it further. Its conduction edge passes over up to as many empty levels that are spread over fewer than ten atoms.", "run_times": ["r²SCAN and HSE06 on the channel's crystal in our DFT code (4 atoms): 11 s on 16 vCPUs (Intel Xeon).", "melt, quench and vibrations of the glass with PET-MAD, 6 runs (96 atoms): 672 to 782 s each on 4 vCPUs (Intel Xeon).", "r²SCAN relaxation of the glass in our DFT code, 6 runs (96 atoms): 94 to 1,003 s each on 16 vCPUs (AMD EPYC).", "levels of the glass in our DFT code, once with HSE06 and twice with dielectric-dependent PBE0, 6 runs (96 atoms): 298 to 543 s each on 16 vCPUs (AMD EPYC, Intel Xeon).", "melt and quench of the insulator on the channel with PET-MAD, 10 runs (273 atoms): 1,064 to 3,438 s each on 16 vCPUs (AMD EPYC).", "r²SCAN relaxation of the stack in our DFT code, 10 runs (363 atoms): 436 to 802 s each on 16 vCPUs (AMD EPYC, Intel Xeon)."]}